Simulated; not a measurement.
{"material": "amorphous Ge₂₃Te₆₆Se₁₁", "family": "selector and phase-change alloys", "design": {"base": "Te", "second": "Se", "second_percent": 11, "third": "Ge", "third_percent": 23, "fourth": null, "fourth_percent": 0}, "nominal_atomic_percent": {"Ge": 23.0, "Se": 11.0, "Te": 66.0}, "method": "One cell of this glass, which learned potentials quenched from the melt and DFT then relaxed. One cell's values scatter about the glass's. The melts were cooled under a load, which was chosen to bring six trial glasses near their measured densities. So fast a quench leaves more disorder than a real glass has, and the composition may really crystallise or unmix. VASP then calculated the cells in r²SCAN+rVV10 at one k-point, without spin. A cell counts as relaxed if no force is over 0.15 eV/Å. A learned potential proposes how the ions follow a strain or a field, and directions in which it slides are pinned. That can leave one cell's modulus a fifth too high. The moduli are Voigt's averages, an upper bound. Neighbours are counted within 0.4 Å of the sum of their covalent radii but not across four-membered rings, and their means are over the atoms. The mean bond length averages each kind of bond's median. The formation energy is from the elements' crystals and molecules, whose runs had their own cutoff and k-meshes, with no correction. The electrons' responses are plain r²SCAN's. The spectrum is of independent electrons on a finer mesh, with the empty bands raised by HSE06's shift. Tauc's line is fitted where α is 100,000 to 400,000 per cm. The index is at 1550 nm, from that spectrum alone. The index leaves out the defects' absorption, below the Tauc gap or under 0.25 eV in r²SCAN. A nearly gapless cell's index can be a fifth from the others'.", "check_against_measurements": {"summary": "Against measurements on chalcogenide films and glasses, this method's mean error, and its root-mean-square error in a change, were: density 3% low and 4% (32 cases, and 1 with no value); Young's modulus 14% low and 20% (32 cases); index 7% high and 11% (18 cases); dielectric constant κ 4% high and 24% (8 cases, and 2 with no value); Tauc gap 22% low and 29% (27 cases). Over amorphous materials of all sorts, they were 1% high and 2% for 50 bond lengths, and 1% high and 13% for 53 coordination numbers. Between like materials the Tauc gap did no better than predicting no change. There were too few cases to judge dielectric constant κ. No formation energy or thermal conductivity was compared.", "properties": {"density": {"bar": "met", "least_change_taken_as_resolved": "10%"}, "Young's modulus": {"bar": "missed, with an error in a change of 20%, against a bar of 13% and 44% for predicting no change", "least_change_taken_as_resolved": "22%"}, "refractive index": {"bar": "missed, with an error in a change of 11%, against a bar of 3.5% and 22% for predicting no change", "least_change_taken_as_resolved": "13%"}, "mean bond length": {"bar": "missed, with an error in a change of 2.7% among films, against a bar of 2% and 22% for predicting no change", "least_change_taken_as_resolved": "4%"}, "mean coordination number": {"bar": "missed, with an error in a change of 13% (15% among films), against a bar of 10% and 69% for predicting no change", "least_change_taken_as_resolved": "17%"}}, "failed": {"Tauc gap, between like materials": "an error in a change of 29%, against a bar of 9% and 24% for predicting no change"}}, "atoms_in_the_cell": {"Ge": 23, "Se": 11, "Te": 66}, "density_g_per_cm3": 5.308, "youngs_modulus_gpa": 20.787, "mean_coordination": 2.52, "mean_bond_length_angstrom": 2.638, "formation_energy_ev_per_atom": 0.02, "bulk_modulus_gpa": 16.709, "shear_modulus_gpa": 8.041, "failures": [], "structure_from_the_learned_potential": {"cubic_cell_side_angstrom": 15.036, "positions_angstrom": {"Ge": [[8.942, 3.732, 11.981], [13.967, 0.306, 3.477], [8.379, 7.397, 12.032], [10.811, 5.419, 6.111], [10.346, 13.756, 11.871], [0.744, 1.917, 9.34], [14.767, 10.505, 8.835], [5.294, 13.166, 3.519], [11.133, 6.24, 10.186], [5.168, 5.361, 11.894], [2.322, 2.886, 11.998], [9.453, 8.35, 0.503], [1.705, 11.31, 11.694], [14.226, 10.008, 5.284], [2.401, 0.58, 3.898], [11.45, 12.614, 3.319], [4.791, 5.745, 5.108], [8.008, 13.25, 8.311], [4.252, 9.723, 1.621], [4.112, 7.424, 8.416], [12.533, 2.144, 7.905], [10.611, 11.403, 14.876], [11.442, 2.35, 10.179]], "Se": [[9.127, 2.193, 10.028], [14.425, 11.26, 11.09], [12.032, 4.353, 11.34], [0.545, 14.68, 5.069], [8.711, 5.972, 10.114], [11.762, 14.795, 4.241], [0.172, 8.218, 9.194], [11.719, 12.052, 12.881], [10.644, 13.341, 1.187], [0.023, 2.943, 11.369], [2.868, 9.229, 11.588]], "Te": [[1.774, 10.16, 5.817], [2.739, 5.33, 12.778], [4.568, 13.32, 6.024], [9.153, 9.742, 11.111], [12.699, 10.819, 7.221], [10.225, 12.632, 9.54], [8.5, 14.839, 6.285], [5.909, 7.721, 12.731], [9.507, 6.176, 14.053], [8.134, 14.202, 13.161], [8.317, 6.119, 6.256], [10.689, 2.826, 6.237], [5.511, 5.389, 9.315], [7.997, 3.086, 0.708], [7.277, 14.878, 3.17], [11.876, 9.288, 0.617], [1.765, 9.624, 2.44], [4.397, 11.381, 14.635], [4.338, 9.754, 9.562], [6.043, 10.677, 3.268], [14.592, 7.047, 12.027], [3.376, 6.097, 2.925], [8.207, 10.409, 14.445], [3.309, 2.141, 9.688], [14.775, 3.336, 7.414], [1.769, 2.807, 2.654], [13.782, 11.394, 3.075], [6.589, 12.494, 11.551], [8.539, 7.773, 2.916], [13.781, 5.26, 14.05], [2.909, 13.334, 10.532], [6.942, 4.427, 4.418], [0.077, 6.16, 1.254], [1.741, 6.483, 7.798], [5.948, 0.993, 0.969], [14.782, 14.489, 9.453], [9.473, 2.774, 3.014], [14.378, 1.702, 14.768], [12.158, 0.631, 12.086], [3.173, 4.285, 6.461], [1.665, 11.7, 14.287], [9.542, 11.676, 4.82], [5.055, 7.276, 1.038], [6.278, 3.095, 12.469], [4.294, 14.406, 12.717], [0.871, 8.606, 0.012], [3.267, 13.928, 2.046], [1.361, 12.214, 7.676], [12.887, 14.67, 7.432], [14.625, 14.37, 1.143], [6.865, 1.684, 7.418], [13.858, 2.907, 3.527], [12.072, 6.238, 3.877], [4.177, 1.021, 5.869], [9.083, 9.243, 8.344], [12.227, 6.694, 7.873], [14.337, 7.348, 5.031], [10.445, 9.025, 4.455], [2.594, 1.225, 13.976], [12.09, 8.269, 11.558], [6.307, 14.672, 9.6], [4.607, 3.452, 2.089], [12.105, 2.582, 1.193], [5.18, 8.101, 6.148], [10.014, 1.809, 13.995], [7.073, 10.921, 7.478]]}}, "structure_relaxed_by_dft": {"cubic_cell_side_angstrom": 15.079, "positions_angstrom": {"Ge": [[9.002, 3.685, 12.046], [14.038, 0.455, 3.6], [8.426, 7.405, 12.047], [10.822, 5.481, 6.141], [10.402, 13.764, 11.89], [0.716, 1.885, 9.398], [14.938, 10.463, 8.778], [5.242, 13.202, 3.44], [11.146, 6.174, 10.219], [5.219, 5.35, 12.031], [2.364, 2.821, 12.101], [9.447, 8.411, 0.505], [1.687, 11.394, 11.74], [14.182, 10.032, 5.196], [2.433, 0.616, 3.868], [11.507, 12.755, 3.282], [4.891, 5.804, 5.113], [8.101, 13.304, 8.285], [4.162, 9.751, 1.578], [4.095, 7.356, 8.502], [12.525, 2.076, 7.857], [10.589, 11.5, 14.922], [11.418, 2.257, 10.108]], "Se": [[9.082, 2.096, 10.099], [14.479, 11.201, 11.03], [12.151, 4.26, 11.226], [0.606, 14.93, 5.205], [8.7, 5.921, 10.174], [11.784, 14.949, 4.231], [0.313, 8.195, 9.256], [11.735, 12.042, 12.911], [10.696, 13.475, 1.146], [0.068, 2.836, 11.494], [2.995, 9.394, 11.741]], "Te": [[1.711, 10.027, 5.752], [2.801, 5.252, 12.96], [4.622, 13.311, 5.976], [9.296, 9.701, 11.046], [12.799, 10.831, 7.264], [10.352, 12.735, 9.515], [8.547, 14.963, 6.275], [5.954, 7.75, 12.81], [9.513, 6.2, 14.141], [8.149, 14.183, 13.135], [8.336, 6.234, 6.306], [10.654, 2.884, 6.253], [5.512, 5.328, 9.44], [8.021, 3.084, 0.724], [7.205, 14.902, 3.042], [11.866, 9.378, 0.59], [1.659, 9.573, 2.369], [4.282, 11.514, 14.731], [4.392, 9.691, 9.634], [5.944, 10.696, 3.236], [14.664, 6.891, 12.081], [3.4, 6.165, 2.957], [8.193, 10.485, 14.511], [3.313, 2.102, 9.751], [14.723, 3.418, 7.581], [1.842, 2.921, 2.78], [13.866, 11.61, 3.061], [6.7, 12.438, 11.468], [8.608, 7.821, 2.925], [13.732, 5.168, 14.09], [2.734, 13.555, 10.713], [7.102, 4.612, 4.331], [14.946, 6.203, 1.291], [1.722, 6.425, 7.846], [5.868, 1.051, 0.922], [14.71, 14.533, 9.489], [9.505, 2.79, 3.026], [14.455, 1.818, 14.85], [12.15, 0.653, 12.125], [3.412, 4.258, 6.535], [1.528, 11.678, 14.344], [9.627, 11.781, 4.792], [5.004, 7.323, 0.956], [6.341, 3.076, 12.585], [4.352, 14.462, 12.797], [0.749, 8.545, 15.011], [3.151, 13.893, 2.042], [1.538, 12.075, 7.599], [12.995, 14.668, 7.301], [14.699, 14.538, 1.269], [6.866, 1.765, 7.276], [13.841, 3.052, 3.604], [12.047, 6.339, 3.9], [4.209, 0.979, 6.017], [9.2, 9.252, 8.303], [12.206, 6.771, 7.917], [14.36, 7.347, 5.028], [10.539, 9.14, 4.405], [2.63, 1.137, 14.108], [12.199, 8.156, 11.606], [6.264, 14.543, 9.601], [4.581, 3.526, 2.036], [12.2, 2.689, 1.261], [5.203, 8.144, 6.269], [10.044, 1.777, 14.036], [7.181, 10.951, 7.469]]}}, "run_times": ["melt and quench on a learned NEP in LAMMPS, and an anneal on PET-MAD-S 1.6, 6 runs (100 atoms): 944 to 1,120 s each on 4 vCPUs (AMD EPYC).", "r²SCAN+rVV10 relaxation in VASP, 6 runs (100 atoms): 787 to 1,948 s each on 16 vCPUs (AMD EPYC, Intel Xeon).", "r²SCAN response to a field in VASP, with no result, 2 runs: 118 to 10,200 s each on 16 vCPUs (AMD EPYC, Intel Xeon).", "r²SCAN+rVV10 elastic constants in VASP, 6 runs (100 atoms): 892 to 1,640 s each on 16 vCPUs (AMD EPYC).", "HSE06 levels in VASP, 4 runs (100 atoms): 229 to 335 s each on 16 vCPUs (AMD EPYC, Intel Xeon).", "r²SCAN optical spectrum in VASP, 4 runs (100 atoms): 431 to 836 s each on 16 vCPUs (AMD EPYC, Intel Xeon).", "r²SCAN response to a field in VASP, 2 runs (100 atoms): 2,555 to 3,770 s each on 16 vCPUs (AMD EPYC).", "r²SCAN+rVV10 force constants in VASP, 2 runs (100 atoms): 914 to 1,105 s each on 16 vCPUs (AMD EPYC)."]}